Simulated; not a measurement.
{"formula": "FrNbV2O8", "space_group": "P-3m1", "property": "lattice thermal conductivity", "of": {"temperature_K": 600}, "method": {"name": "the phonons' Boltzmann equation by relaxation times, with three-phonon and isotope scattering, and wave-like tunnelling between branches, on forces from r²SCAN+U", "program": "The DFT code and phono3py 4.13, with our own scripts for the force constants", "known_error": "In our tests near 300 K, some in PBEsol, crystals that were too anharmonic for this method or had imaginary modes came out at 0.3 to 4 times the measured value."}, "notes": ["The crystal is taken as perfectly ordered, and any mixing of its elements on one kind of site, as in a solid solution, would usually lower the conductivity, and greatly if their masses differ widely.", "An element's sites are numbered in the order in which the structure lists them.", "Fr is taken as one isotope, and the defects that radioactive decay leaves in a real crystal, which lower its conductivity, are left out.", "The vibrations are calculated without spin–orbit coupling, which can shift them with such heavy atoms.", "The remaining notes are on the crystal's structure and ground state.", "Nearly all the compounds of Fr from which the hull is built are copies of like elements' compounds, so a missing competing phase is likelier than usual.", "In our tests on oxides, the gap in r²SCAN with a U missed measured ones by 0.5 eV on average, and was about as often too wide as too narrow."], "caution": "Some of these results are doubtful; see the notes after them.", "values": {"conductivity_W_per_m_K": null}, "structure": {"cell": {"a": 5.63, "c": 8.362}, "sites": [["Fr", "1a", 0, 0, 0], ["Nb", "1b", 0, 0, 0.5], ["V", "2d", "1/3", "2/3", 0.2959], ["O", "2d", "1/3", "2/3", 0.1029], ["O", "6i", 0.1637, 0.8363, 0.362]], "relaxed_in": "r²SCAN+U (U = 1 eV on V)", "starting_structure": "a guess, made by putting other elements into another crystal's structure, with its cell estimated from like compounds, by learned potentials and a fit to DFT's volumes"}, "ground_state": {"method": "r²SCAN+U", "program": "dft", "energy_above_hull_meV_per_atom": 0, "magnetic_order": "none"}, "notes_on_the_results": {"notes": ["The conductivity isn't settled, since the fitted force constants give imaginary phonons, among them one of 9i cm⁻¹ at A (in the Brillouin zone of P-3m1), moving the atoms mostly perpendicular to c, with 100% of its kinetic energy on O (100% on O2), which may be the fit's error or a real instability.", "With the imaginary modes simply left out, phono3py gives 1.1 W/(m K) at 600 K, as a mean over directions, with principal values from 0.66 to 1.3. That is by relaxation times and tunnelling, and without four-phonon scattering. It may be far off, and counts as no value. In our test in DFT, five real crystals with modes of up to 110i cm⁻¹ came out at 0.3 to 1.9 times their measured conductivities.", "In its harmonic spectrum, by frozen waves, a mode at Γ or on the zone's boundary is too soft, beside the calculation's noise, to be sure of its frequency or that it's real."]}, "run_times": {"this_property": ["Drawing of randomly displaced supercells: 1 s on 4 vCPUs (AMD EPYC).", "r²SCAN+U single point, 46 runs: from 33 s (48 atoms, 2×2×2 k-mesh) to 99 s (60 atoms, 2×2×2 k-mesh) on 16 vCPUs (Intel Xeon), summing to 41 min.", "r²SCAN+U single point, 48 runs: from 75 s (36 atoms, 6 k-points) to 3.2 min (60 atoms, 3 k-points) on 4 vCPUs (Intel Xeon), summing to 1.7 h.", "r²SCAN+U DFPT permittivity and Born charges with their ground state (12 atoms, 100 k-points, 144-point k-mesh for the field's response in a reduced basis, 384-point k-mesh for the sum of the electric susceptibility): 3.6 min on 16 vCPUs (Intel Xeon).", "phono3py, harmonic phonons, after a fit of force constants to given forces (12 atoms, 847 q-points): 28 s on 16 vCPUs (AMD EPYC).", "phono3py, phonon Boltzmann transport by relaxation times with three-phonon scattering, after a fit of force constants to given forces (12 atoms, 847 q-points): 2.2 min on 16 vCPUs (AMD EPYC).", "Together these used 20 vCPU-hours."]}}